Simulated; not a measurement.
{"formula": "IrSbTe", "space_group": "P2_13", "property": "point defect", "of": {"defect": "Sb vacancy"}, "method": {"name": "HSE06 supercell at one k-point, with the atoms held where r²SCAN left them after a search in PBEsol, and corrected for its size, with a higher spin's energy counted from its closed shell's by a second code", "program": "VASP 6.6.1, with our DFT code for the band gap and the permittivities, our DFT code for the energy of a higher spin against its closed shell, and pydefect 0.10.1 for the correction", "known_error": "This sort of defect wasn't checked systematically, but donors' levels deeper than 0.1 eV were 0.3 eV from measured ones on average, and anion vacancies' 0.5 eV. None of those checks against measurement had a state whose energy was counted from its closed shell's by a second code, as one is here."}, "notes": ["This method has missed carriers that trap themselves on low-spin Co in its oxides, so it may miss one on Ir here, and a level near a band edge may in truth be deeper."], "caution": "Some of these results are doubtful; see the notes after them.", "values": {"host_band_gap_eV": 1.26, "stable_charges": null, "transition_levels": [{"charges": "+1/0", "above_valence_band_eV": 0.55, "below_conduction_band_eV": 0.71}, {"charges": "0/-1", "above_valence_band_eV": 0.79, "below_conduction_band_eV": 0.47}, {"charges": "-1/-2", "above_valence_band_eV": 0.92, "below_conduction_band_eV": 0.34}]}, "structure": {"cell": {"a": 6.448}, "sites": [["Ir", "4a", 0.0021, 0.0021, 0.0021], ["Sb", "4a", 0.6268, 0.6268, 0.6268], ["Te", "4a", 0.3749, 0.3749, 0.3749]], "relaxed_in": "r²SCAN", "starting_structure": "a calculated one from the Materials Project"}, "ground_state": {"method": "r²SCAN", "program": "our DFT code", "energy_above_hull_meV_per_atom": 0, "magnetic_order": "none"}, "notes_on_the_results": {"notes": ["Charges from +3 to −3 were calculated, in a supercell of 48 atoms whose images lie 11.2 Å apart. There, at one mean-value k-point, away from Γ, VASP relaxed 22 defect structures with PBEsol, and then, with r²SCAN, the best at each charge that the defect held. A relaxation stops, often at its first step in the second functional, once it is predicted to gain under 4 meV more in the first or 8 meV in the second, and that gain is counted. One that runs out of steps may have up to 50 meV left. The size correction (after Kumagai and Oba) uses a static permittivity of 23.", "VASP then ran HSE06 on six of the defect's structures and on the perfect cell, with the atoms held. Those are the states that were stable in r²SCAN or might become so, and the hybrid hasn't tested any other charge. The valence-band top is the perfect cell's highest level, moved by r²SCAN's step from its k-point to the true top, and the gap of 1.3 eV is HSE06's by our DFT code. These values leave out spin–orbit coupling, which narrows the ground state's gap by 0.03 eV.", "The level (+1/0) lies 0.55 eV above the valence-band top and 0.71 eV below the conduction-band bottom. (0/−1) lies 0.79 eV above the valence-band top and 0.47 eV below the conduction-band bottom. (−1/−2) lies 0.92 eV above the valence-band top and 0.34 eV below the conduction-band bottom.", "Counting from the valence-band top, the study from r²SCAN's energies, in the same gap, has (+1/0) at 0.61 eV; (0/−1) at 1.04 eV.", "At a charge of +1, its 3 nearest Ir (at first 2.66 Å away) move about 0.15 Å outwards, and its nearest Te (at first 2.81 Å away) moves about 0.35 Å inwards. At a charge of 0, with one unpaired electron and 53% of the atoms' spin on two Ir, its 3 nearest Ir (at first 2.66 Å away) move about 0.1 Å outwards, and its nearest Te (at first 2.81 Å away) moves about 0.3 Å inwards. At a charge of −1, with two unpaired electrons and 54% of the atoms' spin on two Ir, its 3 nearest Ir (at first 2.66 Å away) move about 0.15 Å outwards, and its nearest Te (at first 2.81 Å away) moves about 0.3 Å inwards. At a charge of −2, with one unpaired electron and 73% of the atoms' spin on three Ir, its 3 nearest Ir (at first 2.66 Å away) move about 0.1 Å outwards, and its nearest Te (at first 2.81 Å away) moves about 0.3 Å inwards.", "Where a closed shell's last filled and first empty orbitals lay close in energy and were at least partly localised, our DFT code relaxed it in r²SCAN both without spin and as a triplet. For the charge of −1, where they lay 0.35 eV apart, the triplet was then relaxed in VASP too, and there it lies no higher or lower than the closed shell once the spread carriers have moved with the band edges (0.09 eV higher before). So the spin at −1 is unsure in r²SCAN. Our DFT code then ran HSE06 on both spins, each held at its own structure in r²SCAN. The higher spin's energy is VASP's for the closed shell plus our DFT code's difference, and its atoms' spins are our DFT code's, by Hirshfeld's partition. In HSE06 the triplet at −1 is 0.04 eV lower than the closed shell, and takes its place. That is too near for HSE06 to settle the spin. No state with opposed spins and no net moment was sought.", "Each charge's spin was chosen in PBEsol, unless a triplet was run as above, and at a k-point that splits degenerate levels, so a higher one may be the true one.", "The charge −1 is stable by only 0.07 eV, which is within this method's error, so it may not be stable at all.", "Another form of this crystal is 4 meV per atom lower, so this one may be unstable to a distortion that this supercell can't hold.", "Separate calculations, on this crystal or similar ones, suggest that, at a charge of +3 or +2, the vacancy may have a lower structure than this search found, in which an atom of another element has left its own site for the empty one. So the values that this is estimated to change most aren't given, and others may be off by some tenths of an eV. The other values and notes are for the structures that were found, which may persist behind a barrier that wasn't calculated.", "The remaining notes are on the crystal's structure and ground state.", "Without spin–orbit coupling, a narrow gap in r²SCAN of a compound of Sb, Te, Hg or Tl can be too wide as well as too narrow."]}, "run_times": {"this_property": ["Our DFT code, r²SCAN single point (12 atoms, 32 k-points): 9 s on 4 vCPUs (AMD EPYC).", "Our DFT code, HSE06 single point with band energies (12 atoms, 54 k-points, bands at 3 k-points): 92 s on 16 vCPUs (AMD EPYC).", "Our DFT code, r²SCAN single point with band energies (12 atoms, 5×5×5 k-mesh, bands at 4 k-points): 13 s on 4 vCPUs (AMD EPYC).", "Our DFT code, r²SCAN DFPT Γ-point phonons, permittivity and Born charges with their ground state (12 atoms, 5×5×5 k-mesh, further k-points of its own for the field's response): 53 s on 16 vCPUs (AMD EPYC).", "pydefect, finite-size charge corrections, 34 runs: 2 to 4 s each on 4 vCPUs, summing to 93 s.", "Our DFT code, r²SCAN relaxation of a supercell's atoms, to compare its spins, 2 runs (47 atoms, 1 k-point): 5.8 min (5 steps) and 14 min (spin-polarised, 7 steps) on 4 vCPUs (Intel Xeon).", "Our DFT code, HSE06 single point of a supercell, to compare its spins, 2 runs (47 atoms, 1 k-point): 48 s and 3.1 min (spin-polarised) on 4 vCPUs (Intel Xeon).", "Its runs, timed or not, include those on the perfect crystal, and the semilocal search for the defect's structures."]}}